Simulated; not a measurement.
{"formula": "ZrVAs", "space_group": "I4/mmm", "property": "altermagnetism and spin splitting", "method": {"name": "r²SCAN", "program": "The DFT code and BoltzTraP2 26.3.1", "known_error": "Its classing of a given order agreed with a second analysis for all 137 antiferromagnets in our tests, and r²SCAN overstated the largest splitting by 40% in the one metal that we set against photoemission (Yang et al., arXiv:2405.12575)."}, "notes": ["In the calculated order, spins are opposed in all of the V–V pairs at 2.67 Å and in none at 3.77 Å. The real crystal's pattern can be another."], "caution": "The crystal's structure or ground state is in some doubt; see the notes after the results.", "structure": {"cell": {"a": 3.769, "c": 14.209}, "sites": [["Zr", "4e", 0, 0, 0.1742], ["V", "4c", 0, 0.5, 0], ["As", "4e", 0, 0, 0.3729]], "relaxed_in": "r²SCAN", "starting_structure": "a calculated one, made by putting other elements into a structure from the Materials Project or the Crystallography Open Database and relaxing it with the learned potential PET-OMat"}, "values": {"is_altermagnet": true, "largest_spin_moment_within_a_sphere_μB": 1.15, "wave_type": "d", "mean_splitting_in_the_top_1_eV_of_filled_states_eV": 0.239, "mean_splitting_in_the_bottom_1_eV_of_empty_states_eV": 0.21, "largest_splitting_in_those_filled_states_eV": 0.911, "largest_spin_polarisation_of_a_current_percent": null, "is_clearly_below_other_sorts_of_order": false, "best_other_order_less_best_altermagnet_meV_per_magnetic_atom": 1.6}, "ground_state": {"method": "r²SCAN", "program": "dft", "energy_above_hull_meV_per_atom": 0, "magnetic_order": "antiferromagnetic"}, "notes_on_the_results": {"notes": ["It is an altermagnet, of d-wave type. No translation or inversion takes one spin's atoms to the other's, but a fourfold rotation does. So the two spins' bands are split, with a sign that changes across two surfaces through Γ. Of the orders that were searched, the best that isn't an altermagnet lies within 4 meV per V of it, which is too close to rank. That compares the best order of each sort on the structure and k-points of the search's rougher runs, and so leaves out what each gains by relaxing. The two oppose about the same shares of the near pairs of spins, so a list of orders by those shares may show them as one. An order that alternates from cell to cell is no altermagnet. For each of the 3 distinct ways to double the cell, the one that is most like this order was also run, with no atom moved from this order's own relaxed structure. The lowest of those, which alternates across the (001) planes, lies 5.1 meV per V higher. Of the others, 1 couldn't be compared, since it turned into an altermagnet as the electrons converged. The energy that is given for the best other order counts the lowest of the doubled cells too.", "The splittings leave out spin–orbit coupling, and are between each band and the same band of the other spin at its k-point. A mean splitting is over a mesh of 1,009 k-points that is skewed to keep off the planes where symmetry allows no splitting. The largest splitting found in the top 1 eV of the filled states is 0.91 eV, between −0.27 and +0.64 eV from the Fermi level, at a point near k = (0.44, 0, 0). Bands are paired in order of energy, which understates a splitting where they cross. By BoltzTraP2, at 300 K and with one relaxation time for both spins, a current is polarised by 0% at most, which is less than the k-mesh resolves. Here k is in the reciprocal axes of the conventional cell.", "The remaining notes are on the crystal's structure and ground state.", "Only some starts reach its moments, and DFT often gives such a metal moments that the real one lacks, so this one's may not be real."]}, "run_times": {"this_property": ["r²SCAN single point with band energies (6 atoms, 1,125 k-points, bands at 504 k-points, spin-polarised): 20 s on 16 vCPUs (AMD EPYC).", "BoltzTraP2, band interpolation and Boltzmann transport for one spin (6 atoms, 5 bands, 322 irreducible k-points): 3 s on 16 vCPUs (AMD EPYC).", "r²SCAN single point, 2 runs (spin-polarised): 21 s (6 atoms, 576 k-points) and 31 s (12 atoms, 288 k-points) on 4 vCPUs (AMD EPYC).", "r²SCAN single point, 3 runs (12 atoms, 288 k-points, spin-polarised): 19 to 43 s each on 16 vCPUs (AMD EPYC), summing to 85 s.", "Together these used 32 vCPU-minutes."]}}